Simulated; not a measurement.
{"formula": "Sr2PtAuN", "space_group": "P4/mmm", "property": "relaxed structure and formation energy", "method": {"name": "r²SCAN", "program": "our DFT code", "known_error": "On compounds other than oxides and halides in our tests, it missed measured formation enthalpies by 0.06 eV per atom and volumes by 1.6% on average. Its competing phases and elements may have used any of our builds. Put on one zero, their energies agreed within 0.13 meV per atom in nine of ten, but about one magnetic run in fifty ended in another state."}, "notes": ["A learned potential took the relaxation's first steps, and DFT finished it. No distortion of lower symmetry was looked for, except any that an order of spins or orbitals brings, so the crystal may be unstable against one.", "The values with spin–orbit coupling rest on a further run, with no atom moved. All the others leave it out. In our tests on six compounds, our DFT code and VASP differed by 0.01 eV per atom on average in the coupling's effect on the formation energy.", "The hull is built from a list of measured and predicted phases of these elements, in the same method. Most of those were relaxed by a learned potential and then loosely by DFT, which in a few left the potential's cell as it was.", "In our tests the cohesive energies of 22 transition metals missed by 0.4 eV per atom on average, and a compound carries its elements' errors in proportion.", "The states at the Fermi level are averaged over about 0.1 eV.", "The formation energy is relative to fcc Sr (ferromagnetic in r²SCAN, unlike the real metal; the moments lower that metal by about 8 meV per Sr atom), fcc Pt, fcc Au and N₂ molecules.", "Our list of phases has no other structure of this formula, so none was compared."], "structure": {"cell": {"a": 5.383, "c": 3.843}, "sites": [["Sr", "2e", 0, 0.5, 0.5], ["Pt", "1a", 0, 0, 0], ["Au", "1c", 0.5, 0.5, 0], ["N", "1b", 0, 0, 0.5]], "relaxed_in": "r²SCAN", "before_relaxation": {"source": "a calculated one from the Alexandria database", "space_group": "P4/mmm", "cell": {"a": 5.446, "c": 3.865}, "sites": [["Sr", "2e", 0, 0.5, 0.5], ["Pt", "1a", 0, 0, 0], ["Au", "1c", 0.5, 0.5, 0], ["N", "1b", 0, 0, 0.5]]}}, "values": {"formation_energy_eV_per_atom": -0.791, "energy_above_hull_meV_per_atom": 33, "cohesive_energy_eV_per_atom": 4.29, "band_gap_eV": 0.0, "states_at_fermi_level_per_eV_per_atom": 0.37, "unenhanced_sommerfeld_coefficient_mJ_per_K2_per_mol_of_atoms": 0.86, "density_g_per_cm3": 8.67, "volume_Å3_per_atom": 22.27, "magnetic_order": "none", "formation_energy_with_spin_orbit_eV_per_atom": -0.779, "band_gap_with_spin_orbit_eV": 0.0, "states_at_fermi_level_with_spin_orbit_per_eV_per_atom": 0.38, "dimensions_of_bonding": 3, "is_polar": false, "nearest_neighbours_Å": {"Pt–N": 1.92, "Sr–N": 2.69, "Sr–Au": 3.31}, "neighbours": {"Sr": "2 N at 2.69 Å (180° apart), 4 Pt at 3.31 Å and 4 Au at 3.31 Å", "Pt": "2 N at 1.92 Å (180° apart) and 8 Sr at 3.31 Å", "Au": "8 Sr at 3.31 Å [cube]", "N": "2 Pt at 1.92 Å (180° apart) and 4 Sr at 2.69 Å [NPt₂Sr₄ octahedron]"}, "shortest_distances_of_other_pairs_Å": {"Sr–Sr": 3.81, "Pt–Au": 3.81, "Pt–Pt": 3.84, "Au–Au": 3.84}, "lowest_mixture_of_other_formulas": [{"formula": "SrPtN", "space_group": "P4_2/mmc", "share_of_atoms": 0.6, "formation_energy_eV_per_atom": -0.824, "structure_is_from": "Alexandria"}, {"formula": "SrAu", "space_group": "P2_1/m", "share_of_atoms": 0.4, "formation_energy_eV_per_atom": -0.822, "structure_is_from": "the Materials Project"}], "energy_above_that_mixture_meV_per_atom": 33}, "notes_on_the_results": {"notes": ["No lower state came from starting with parallel or opposed spins."]}, "run_times": {"relaxation_and_ground_state": ["The learned potential PET-MAD, first guess at the structure, which DFT may not use (5 atoms): 12 s on 4 vCPUs (AMD EPYC).", "Our DFT code, r²SCAN single point, 12 runs: from 5 s (5 atoms, 72 k-points, spin-polarised) to 47 s (10 atoms, 160 k-points, spin-polarised, light settings) on 4 vCPUs (AMD EPYC), summing to 2.9 min.", "Our DFT code, r²SCAN relaxation, 2 runs (5 atoms, 5 steps): 9 s (350 k-points) and 24 s (784 k-points) on 4 vCPUs (AMD EPYC).", "Our DFT code, r²SCAN single point with band energies (5 atoms, 350 k-points, bands at 198 k-points): 9 s on 4 vCPUs (AMD EPYC).", "Our DFT code, r²SCAN single point with density of states (5 atoms, 250 k-points, 2,000-point k-mesh for the density of states): 15 s on 4 vCPUs (AMD EPYC).", "Our DFT code, r²SCAN+SOC single point with density of states (5 atoms, 250 k-points, 2,000-point k-mesh for the density of states): 19 s on 16 vCPUs (AMD EPYC).", "Together these used 21 vCPU-minutes."]}}